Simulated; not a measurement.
{"formula": "LaCuAs2", "space_group": "P4/nmm", "property": "plasma frequency and Fermi velocity", "method": {"name": "r²SCAN", "program": "The DFT code and BoltzTraP2 26.3.1", "known_error": "In our tests on 28 metals, its plasma frequencies missed the measured ones by 13% in the median and were mostly too high, most of all in the magnets Fe and FeSn, at 1.7 and 2.6 times the measured."}, "notes": ["BoltzTraP2 interpolated the bands from 5184 irreducible k-points. The sums over the Fermi surface are at 300 K, without spin–orbit coupling. The plasma frequency is Drude's, unscreened. All electrons are taken to have one mean free path λ, which isn't calculated. Correlations that make electrons heavier are left out."], "structure": {"origin_choice": 2, "cell": {"a": 4.011, "c": 10.382}, "sites": [["La", "2c", 0.25, 0.25, 0.2611], ["Cu", "2a", 0.75, 0.25, 0], ["As", "2b", 0.75, 0.25, 0.5], ["As", "2c", 0.25, 0.25, 0.8583]], "relaxed_in": "r²SCAN", "starting_structure": "a calculated one from the Open Quantum Materials Database"}, "values": {"plasma_frequency_eV": 5.09, "rms_fermi_velocity_1e5_m_per_s": 10.2, "resistivity_times_mean_free_path_1e-16_ohm_m2": 21.5, "lowest_plasma_frequency_eV": 0.85, "highest_plasma_frequency_eV": 6.21, "resistivity_times_mean_free_path_along_best_axis_1e-16_ohm_m2": 14.5, "resistivity_times_mean_free_path_along_worst_axis_1e-16_ohm_m2": 571}, "ground_state": {"method": "r²SCAN", "program": "dft", "energy_above_hull_meV_per_atom": 6, "magnetic_order": "none"}, "notes_on_the_results": {"notes": ["The plasma frequency is 6.21 eV in the ab plane and 0.85 along c, with a root mean square of 5.09. On their own k-mesh, these sums have 0.20 states per eV and atom at the Fermi level.", "The resistivity times λ is 14.5 × 10⁻¹⁶ Ω m² in the ab plane and 571 along c, with a harmonic mean of 21.5.", "The remaining notes are on the crystal's structure and ground state.", "The crystal lies 6 meV per atom above another structure of this formula, one built by analogy in space group Fmm2."]}, "run_times": {"this_property": ["r²SCAN single point with band energies, 2 runs (8 atoms, 256 k-points): 13 s (bands at 56 k-points) and 18 s (bands at 135 k-points) on 4 vCPUs (AMD EPYC).", "r²SCAN single point with band energies, 12 runs (8 atoms, 256 k-points): from 9 s (bands at 320 k-points) to 34 s (bands at 1,728 k-points) on 16 vCPUs (AMD EPYC), summing to 3.4 min.", "BoltzTraP2, band interpolation and Boltzmann transport, 5 runs (8 atoms, 4 bands): from 7 s (56 irreducible k-points) to 25 s (1,956 irreducible k-points) on 4 vCPUs (AMD EPYC), summing to 54 s.", "BoltzTraP2, band interpolation and Boltzmann transport (8 atoms, 4 bands, 5,184 irreducible k-points): 2.0 min on 32 vCPUs (AMD EPYC).", "Together these used 2.1 vCPU-hours."]}}